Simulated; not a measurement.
{"formula": "La2MgAu4Si3", "space_group": "P-4m2", "property": "relaxed structure and formation energy", "method": {"name": "r²SCAN", "program": "our DFT code", "known_error": "On alloys and other crystals with few anions or none in our tests, it missed measured formation enthalpies by 0.05 eV per atom and volumes by 1.5% on average. Its competing phases and elements may have used any of our builds. Put on one zero, their energies agreed within 0.13 meV per atom in nine of ten, but about one magnetic run in fifty ended in another state."}, "notes": ["A learned potential took the relaxation's first steps, and DFT finished it. No distortion of lower symmetry was looked for, except any that an order of spins or orbitals brings, so the crystal may be unstable against one.", "The values with spin–orbit coupling rest on a further run, with no atom moved. All the others leave it out. In our tests on six compounds, our DFT code and VASP differed by 0.01 eV per atom on average in the coupling's effect on the formation energy.", "The hull is built from a list of measured and predicted phases of these elements, in the same method. Most of those were relaxed by a learned potential and then loosely by DFT, which in a few left the potential's cell as it was.", "In our tests the cohesive energies of 22 transition metals missed by 0.4 eV per atom on average, and a compound carries its elements' errors in proportion.", "The states at the Fermi level are averaged over about 0.1 eV.", "A label such as Au1 counts that element's sites, in the structure's order.", "The formation energy is relative to double hcp La, hcp Mg, fcc Au and diamond Si.", "Our list of phases has no other structure of this formula, so none was compared."], "structure": {"cell": {"a": 4.358, "c": 10.67}, "sites": [["La", "2g", 0, 0.5, 0.2627], ["Mg", "1a", 0, 0, 0], ["Au", "1c", 0.5, 0.5, 0.5], ["Au", "1d", 0, 0, 0.5], ["Au", "2g", 0, 0.5, 0.862], ["Si", "1b", 0.5, 0.5, 0], ["Si", "2g", 0, 0.5, 0.6319]], "relaxed_in": "r²SCAN", "before_relaxation": {"source": "a calculated one from the Alexandria database", "space_group": "P-4m2", "cell": {"a": 4.374, "c": 10.766}, "sites": [["La", "2g", 0, 0.5, 0.2641], ["Mg", "1a", 0, 0, 0], ["Au", "1c", 0.5, 0.5, 0.5], ["Au", "1d", 0, 0, 0.5], ["Au", "2g", 0, 0.5, 0.8618], ["Si", "1b", 0.5, 0.5, 0], ["Si", "2g", 0, 0.5, 0.6327]]}}, "values": {"formation_energy_eV_per_atom": -0.723, "energy_above_hull_meV_per_atom": 38, "cohesive_energy_eV_per_atom": 4.45, "band_gap_eV": 0.0, "states_at_fermi_level_per_eV_per_atom": 0.35, "unenhanced_sommerfeld_coefficient_mJ_per_K2_per_mol_of_atoms": 0.82, "density_g_per_cm3": 9.62, "volume_Å3_per_atom": 20.26, "magnetic_order": "none", "formation_energy_with_spin_orbit_eV_per_atom": -0.752, "band_gap_with_spin_orbit_eV": 0.0, "states_at_fermi_level_with_spin_orbit_per_eV_per_atom": 0.35, "dimensions_of_bonding": 3, "is_polar": false, "nearest_neighbours_Å": {"Au–Si": 2.46, "Mg–Au": 2.63, "La–Si": 3.28}, "neighbours": {"La": "6 Si (4 at 3.28 and 2 at 3.55 Å), 8 Au (4 at 3.34 and 4 at 3.36 Å) and 2 Mg at 3.55 Å [1 more Si at 3.94 Å]", "Mg": "4 Au at 2.63 Å, 4 Si at 3.08 Å and 4 La at 3.55 Å [distorted cuboctahedron]", "Au1 and Au2": "4 Si at 2.59 Å, 4 Au at 3.08 Å and 4 La at 3.34 Å", "Au3": "3 Si (1 at 2.46 and 2 at 2.63 Å), 2 Mg at 2.63 Å and 4 La at 3.36 Å", "Si1": "4 Au at 2.63 Å, 4 Mg at 3.08 Å and 4 La at 3.55 Å [distorted cuboctahedron]", "Si2": "5 Au (1 at 2.46 and 4 at 2.59 Å) and 4 La at 3.28 Å"}, "lowest_mixture_of_other_formulas": [{"formula": "La3Au4Si4", "space_group": "Immm", "share_of_atoms": 0.55, "formation_energy_eV_per_atom": -0.846, "structure_is_from": "OQMD"}, {"formula": "LaAu2Si2", "space_group": "I4/mmm", "share_of_atoms": 0.25, "formation_energy_eV_per_atom": -0.693, "structure_is_from": "the Materials Project"}, {"formula": "MgAu", "space_group": "Pm-3m", "share_of_atoms": 0.2, "formation_energy_eV_per_atom": -0.61, "structure_is_from": "the Materials Project"}], "energy_above_that_mixture_meV_per_atom": 38}, "notes_on_the_results": {"notes": ["No lower state came from starting with parallel or opposed spins."]}, "run_times": {"relaxation_and_ground_state": ["The learned potential PET-MAD, first guess at the structure, which DFT may not use (10 atoms): 10 s on 4 vCPUs (AMD EPYC).", "Our DFT code, r²SCAN single point, 8 runs (10 atoms): from 23 s (192 k-points, light settings) to 64 s (192 k-points, spin-polarised, light settings) on 4 vCPUs (Intel Xeon), summing to 5.2 min.", "Our DFT code, r²SCAN single point, 4 runs (20 atoms, spin-polarised, light settings): from 29 s to 59 s (both of those: 96 k-points) on 16 vCPUs (Intel Xeon), summing to 2.8 min.", "Our DFT code, r²SCAN relaxation, 2 runs (10 atoms, 4 steps): 17 s (196 k-points) and 20 s (432 k-points) on 16 vCPUs (Intel Xeon).", "Our DFT code, r²SCAN single point with band energies (10 atoms, 256 k-points, bands at 121 k-points): 14 s on 16 vCPUs (Intel Xeon).", "Our DFT code, r²SCAN single point with density of states (10 atoms, 147 k-points, 1,176-point k-mesh for the density of states): 21 s on 16 vCPUs (Intel Xeon).", "Our DFT code, r²SCAN+SOC single point with density of states (10 atoms, 147 k-points, 1,176-point k-mesh for the density of states): 59 s on 16 vCPUs (Intel Xeon).", "Together these used 1.7 vCPU-hours."]}}